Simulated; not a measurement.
{"material": "amorphous Zr₇₂Ta₂₈ oxide", "family": "optical oxide films and glasses", "design": {"base": "Zr", "second": "Ta", "second_percent": 28, "third": null, "third_percent": 0, "fourth": null, "fourth_percent": 0}, "nominal_atomic_percent": {"O": 68.15, "Ta": 8.92, "Zr": 22.93}, "method": "One cell of this glass, which learned potentials quenched from the melt and DFT then relaxed. One cell's values scatter about the glass's. Springs kept the hot anions from pairing. So fast a quench leaves more disorder than a real glass has, and the composition may really crystallise or unmix. VASP then calculated the cells in r²SCAN+rVV10 at one k-point, without spin. A cell counts as relaxed if no force is over 0.15 eV/Å. A learned potential proposes how the ions follow a strain or a field, and directions in which it slides are pinned. That can leave one cell's modulus a fifth too high. The moduli are Voigt's averages, an upper bound. Neighbours are counted within 1.32 times the cation's usual distance to its three nearest anions, and their means are over the cations. The mean bond length averages each kind of bond's median. The formation energy is from the elements' crystals and molecules, whose runs had their own cutoff and k-meshes, with no correction. The electrons' responses are plain r²SCAN's. The spectrum is of independent electrons on a finer mesh, with the empty bands raised by HSE06's shift. Tauc's line is fitted where α is 30,000 to 200,000 per cm, and no gap is given where it ends well below the cells' lowest transitions. The index is at 633 nm, from ε∞ in a finite field, with that spectrum's dispersion.", "check_against_measurements": {"summary": "Against measurements on dense films and bulk glasses of oxides and oxynitrides, this method's mean error, and its root-mean-square error in a change, were: density 1% low and 5% (45 cases); Young's modulus 18% low and 21% (29 cases); index 1% high and 3% (34 cases); dielectric constant κ 3% low and 37% (76 cases); Tauc gap 13% low and 23% (31 cases, and 1 with no value). Over amorphous materials of all sorts, they were 1% high and 2% for 50 bond lengths, and 1% high and 13% for 53 coordination numbers. No formation energy or thermal conductivity was compared.", "properties": {"density": {"bar": "met", "least_change_taken_as_resolved": "12%"}, "Young's modulus": {"bar": "missed, with an error in a change of 21% (23% among films), against a bar of 11% and 64% for predicting no change", "least_change_taken_as_resolved": "26%"}, "refractive index": {"bar": "missed, with an error in a change of 4.1% among films, against a bar of 3.5% and 19% for predicting no change", "least_change_taken_as_resolved": "7%"}, "dielectric constant κ": {"bar": "missed, with an error in a change of 37% (45% among films), against a bar of 15% and 90% for predicting no change", "least_change_taken_as_resolved": "57%"}, "Tauc gap": {"bar": "missed, with an error in a change of 23%, against a bar of 9% and 39% for predicting no change", "least_change_taken_as_resolved": "26%"}, "mean bond length": {"bar": "missed, with an error in a change of 2.7% among films, against a bar of 2% and 22% for predicting no change", "least_change_taken_as_resolved": "4%"}, "mean coordination number": {"bar": "missed, with an error in a change of 13% (15% among films), against a bar of 10% and 69% for predicting no change", "least_change_taken_as_resolved": "17%"}}}, "known_limit": "In the comparison with measurements, five of nine films with much La or Zr had a calculated κ of 1.6 to 1.8 times the measured one, though two of LaLuO₃ had a third too little. So a rise in κ that comes from adding either may not be real.", "atoms_in_the_cell": {"O": 71, "Ta": 10, "Zr": 23}, "density_g_per_cm3": 6.197, "youngs_modulus_gpa": 115.961, "mean_coordination": 6.455, "mean_bond_length_angstrom": 2.097, "formation_energy_ev_per_atom": -3.437, "bulk_modulus_gpa": 94.017, "shear_modulus_gpa": 44.792, "failures": [], "structure_from_the_learned_potential": {"cubic_cell_side_angstrom": 11.107, "positions_angstrom": {"O": [[10.143, 1.267, 3.491], [5.436, 3.445, 0.963], [0.055, 5.685, 10.142], [5.149, 10.087, 7.276], [2.862, 9.825, 8.36], [7.356, 6.517, 6.083], [5.116, 8.005, 2.024], [3.281, 6.54, 8.315], [6.861, 2.183, 9.938], [9.465, 0.886, 0.207], [8.184, 8.711, 1.57], [5.544, 0.416, 4.59], [8.651, 3.768, 0.359], [0.957, 7.489, 4.379], [0.024, 2.899, 10.895], [10.981, 6.324, 2.286], [4.376, 0.731, 9.672], [5.487, 7.53, 8.016], [0.802, 5.868, 6.981], [7.203, 8.806, 4.244], [1.509, 0.553, 10.731], [10.261, 9.125, 3.35], [4.483, 1.063, 1.0], [1.845, 4.187, 8.43], [3.124, 10.622, 2.985], [0.831, 10.63, 1.825], [10.3, 9.24, 6.295], [8.372, 3.313, 8.078], [9.063, 6.424, 0.692], [2.148, 7.516, 10.351], [2.457, 7.721, 2.27], [3.113, 0.116, 6.017], [6.735, 5.409, 8.469], [0.094, 2.922, 6.047], [0.793, 4.487, 4.358], [6.283, 4.04, 3.424], [8.217, 0.02, 5.618], [3.686, 5.166, 2.883], [4.052, 2.751, 3.293], [10.979, 8.666, 11.106], [2.971, 9.589, 0.325], [3.739, 5.767, 0.138], [0.914, 10.568, 4.699], [5.944, 4.041, 5.947], [5.452, 6.065, 4.573], [4.747, 8.617, 5.165], [10.737, 3.212, 2.135], [9.184, 9.414, 9.387], [2.217, 1.302, 7.982], [7.635, 7.56, 9.809], [7.7, 9.124, 7.228], [5.048, 7.921, 10.602], [9.349, 6.908, 7.92], [8.696, 0.859, 8.265], [0.174, 10.444, 8.499], [10.671, 2.495, 8.561], [7.249, 6.51, 2.772], [3.36, 2.914, 5.606], [2.009, 1.891, 1.888], [10.486, 0.556, 6.457], [0.461, 7.827, 8.616], [1.576, 4.753, 1.489], [9.464, 6.574, 4.724], [8.724, 3.332, 5.509], [4.932, 3.837, 9.252], [3.024, 5.398, 5.266], [8.82, 4.508, 3.106], [1.92, 8.548, 6.419], [6.368, 5.727, 0.217], [3.098, 2.926, 10.705], [5.338, 1.716, 7.354]], "Ta": [[4.482, 4.25, 4.521], [5.106, 2.312, 10.565], [7.451, 7.202, 7.777], [2.826, 0.228, 1.164], [3.501, 7.578, 0.613], [9.318, 10.233, 7.798], [4.044, 0.48, 7.851], [9.641, 2.259, 7.006], [5.75, 7.706, 3.786], [1.44, 6.211, 8.854]], "Zr": [[3.819, 8.394, 7.138], [10.591, 4.829, 0.883], [1.794, 4.087, 6.279], [3.757, 0.987, 4.325], [9.905, 10.709, 4.581], [1.3, 9.266, 3.217], [1.742, 5.935, 3.271], [3.236, 3.64, 1.535], [9.052, 2.314, 10.067], [10.826, 7.298, 6.016], [11.026, 1.346, 1.355], [9.27, 7.387, 2.706], [9.77, 7.505, 10.013], [5.074, 6.023, 9.527], [1.261, 9.478, 10.028], [7.557, 5.027, 4.73], [6.391, 3.444, 7.839], [1.506, 2.428, 9.519], [7.162, 4.537, 1.594], [10.262, 3.312, 4.04], [6.896, 7.66, 0.584], [6.488, 10.119, 5.671], [1.299, 10.452, 6.774]]}}, "structure_relaxed_by_dft": {"cubic_cell_side_angstrom": 11.056, "positions_angstrom": {"O": [[10.081, 1.207, 3.492], [5.425, 3.426, 0.948], [0.051, 5.594, 10.091], [5.155, 10.071, 7.253], [2.878, 9.772, 8.32], [7.177, 6.823, 5.841], [5.169, 7.983, 2.107], [3.311, 6.45, 8.252], [6.834, 2.134, 9.891], [9.4, 0.835, 0.241], [8.198, 8.694, 1.562], [5.485, 0.542, 4.514], [8.611, 3.725, 0.341], [0.948, 7.445, 4.36], [0.005, 2.824, 10.841], [10.937, 6.261, 2.272], [4.338, 0.704, 9.618], [5.466, 7.582, 8.022], [0.814, 5.786, 6.967], [7.278, 9.13, 4.295], [1.51, 0.496, 10.673], [10.23, 9.099, 3.362], [4.51, 1.034, 1.01], [1.822, 4.111, 8.396], [3.111, 10.539, 2.954], [0.844, 10.519, 1.79], [10.184, 9.176, 6.291], [8.315, 3.245, 8.032], [8.986, 6.364, 0.698], [2.183, 7.415, 10.309], [2.454, 7.671, 2.278], [3.13, 0.05, 5.956], [6.702, 5.434, 8.249], [11.027, 2.849, 5.993], [0.771, 4.4, 4.322], [6.248, 4.12, 3.398], [8.208, 0.496, 5.714], [3.654, 5.159, 2.827], [4.052, 2.777, 3.262], [10.946, 8.487, 0.032], [2.985, 9.484, 0.337], [3.757, 5.696, 0.122], [0.879, 10.554, 4.694], [5.878, 4.112, 5.899], [5.299, 6.132, 4.475], [4.792, 8.672, 5.174], [10.686, 3.148, 2.126], [9.153, 9.312, 9.475], [2.166, 1.257, 7.875], [7.584, 7.481, 9.709], [7.687, 9.202, 7.217], [5.043, 7.901, 10.587], [9.266, 6.853, 7.775], [8.629, 0.781, 8.319], [0.215, 10.33, 8.527], [10.57, 2.347, 8.48], [7.306, 6.57, 2.905], [3.309, 2.877, 5.566], [2.025, 1.835, 1.905], [10.49, 0.475, 6.509], [0.444, 7.716, 8.585], [1.557, 4.707, 1.462], [9.45, 6.494, 4.738], [8.595, 3.363, 5.465], [4.951, 3.843, 9.214], [2.942, 5.353, 5.234], [8.758, 4.485, 3.049], [1.871, 8.482, 6.416], [6.353, 5.734, 0.232], [3.073, 2.865, 10.627], [5.359, 1.685, 7.265]], "Ta": [[4.445, 4.284, 4.483], [5.083, 2.277, 10.513], [7.394, 7.273, 7.648], [2.842, 0.203, 1.126], [3.526, 7.502, 0.662], [9.343, 10.149, 7.902], [4.022, 0.476, 7.792], [9.441, 2.131, 6.879], [5.885, 7.784, 3.871], [1.482, 6.106, 8.824]], "Zr": [[3.816, 8.365, 7.07], [10.535, 4.76, 0.881], [1.715, 3.99, 6.22], [3.668, 1.018, 4.257], [9.808, 10.638, 4.627], [1.318, 9.22, 3.24], [1.727, 5.885, 3.269], [3.228, 3.621, 1.497], [9.019, 2.251, 9.999], [10.809, 7.256, 6.05], [10.958, 1.27, 1.372], [9.301, 7.37, 2.707], [9.726, 7.366, 9.956], [5.11, 6.026, 9.471], [1.273, 9.342, 10.024], [7.514, 5.106, 4.695], [6.343, 3.447, 7.767], [1.429, 2.345, 9.445], [7.147, 4.501, 1.564], [10.156, 3.281, 4.009], [6.901, 7.67, 0.584], [6.514, 10.373, 5.696], [1.304, 10.431, 6.757]]}}, "run_times": ["melt and quench on the learned potential PET-MAD-S 1.6 (with VASP's single points, to correct its pressure), 6 runs (97 to 104 atoms): 5,310 to 10,799 s each on 4 vCPUs (AMD EPYC).", "r²SCAN+rVV10 relaxation in VASP, 6 runs (97 to 104 atoms): 208 to 1,345 s each on 16 vCPUs (AMD EPYC, Intel Xeon).", "r²SCAN response to a field in VASP, 4 runs (97 to 104 atoms): 1,460 to 1,926 s each on 16 vCPUs (AMD EPYC).", "r²SCAN+rVV10 force constants in VASP, 4 runs (97 to 104 atoms): 426 to 750 s each on 16 vCPUs (AMD EPYC, Intel Xeon).", "r²SCAN+rVV10 elastic constants in VASP, 6 runs (97 to 104 atoms): 705 to 1,353 s each on 16 vCPUs (AMD EPYC).", "HSE06 levels in VASP, 4 runs (97 to 104 atoms): 166 to 321 s each on 16 vCPUs (AMD EPYC, Intel Xeon).", "r²SCAN optical spectrum in VASP, 4 runs (97 to 104 atoms): 562 to 1,155 s each on 16 vCPUs (AMD EPYC, Intel Xeon)."]}